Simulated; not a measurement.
{"formula": "Rb5Np2O8(O2)2", "space_group": "C2/m", "property": "magnetic ground state among collinear orders", "method": {"name": "r²SCAN", "program": "dft", "known_error": "On oxides and halides that come out as metals without a U in our tests, it told rightly whether a magnet has a net moment or is an antiferromagnet in 25 of 44, and gave moments to 32 of 38 that have no magnetic order."}, "notes": ["The moments are spins alone, and a site's is that within a sphere whose radius is about 0.4 of its atom's shortest bond.", "A label such as O1 counts that element's sites, in the structure's order.", "The values with spin–orbit coupling rest on a further run, with no atom moved and the spins started along c. All the others leave it out.", "r²SCAN can give a metal moments that are too large, or that the real one lacks, and can choose the wrong order."], "caution": "Some of these results are doubtful; see the notes after them.", "values": {"magnetic_order": "ferromagnetic", "kind_of_order_is_decided_in_this_method": false, "net_moment_μB_per_formula_unit": 1.0, "magnetisation_T": 0.031, "site_moments_μB": {"O1": 0.13, "O3": 0.06, "O4": 0.09}, "spin_polarisation_at_fermi_level_percent": -92, "whole_band_gap_of_the_insulating_spin_eV": 1.22, "with_spin_orbit": {"net_spin_moment_μB_per_formula_unit": 0.27}, "without_it_on_the_same_k_points": {"net_spin_moment_μB_per_formula_unit": 1.0}, "list_of_orders": [{"order": "parallel spins", "energy_meV_per_magnetic_atom": 0}, {"order": "no moments", "energy_meV_per_magnetic_atom": 13.7}]}, "structure": {"cell": {"a": 12.982, "b": 9.162, "c": 6.389, "beta": 98.41}, "sites": [["Rb", "2a", 0, 0, 0], ["Rb", "4i", 0.2427, 0, 0.4481], ["Rb", "4i", 0.3696, 0, 0.9771], ["Np", "4h", 0, 0.2518, 0.5], ["O", "4i", 0.0442, 0, 0.5777], ["O", "4i", 0.4702, 0, 0.5865], ["O", "8j", 0.0886, 0.2335, 0.2883], ["O", "8j", 0.1205, 0.2708, 0.7062]], "relaxed_in": "r²SCAN", "starting_structure": "a calculated one from the Alexandria database"}, "ground_state": {"method": "r²SCAN", "program": "dft", "energy_above_hull_meV_per_atom": 137}, "notes_on_the_results": {"notes": ["By their coarse meshes of k-points, the list's energies can be several meV off.", "The polarisation is averaged over about 0.1 eV, and is negative since it favours the minority spin.", "The magnetic order is undecided, since a rougher run with opposed spins, which are slight within the atomic spheres, ended near or below parallel spins and wasn't followed up. The values are for the lowest of the other states.", "No state is clearly lower than this one, of those found from seven collinear starts. The list's distances and energies, per magnetic atom, are from rougher runs with fewer k-points, on the structure relaxed from parallel spins. With the two compared states relaxed and with the full k-points, the best other state lies 12.9 meV per magnetic atom higher. One rougher run, whose opposed spins are slight within the atomic spheres, ended 0.1 meV per magnetic atom below parallel spins, and isn't counted among the other states. So parallel spins may lead by less or not at all. The atoms that count as magnetic here are half of the O.", "It is a half-metal, with its gap in the majority spin. The polarisation's average reaches an edge of that gap, so the polarisation isn't a half-metal's 100% in the other spin, and the crystal may only be near one. The crystal's O₂ or O₃ groups have unpaired electrons, which r²SCAN spreads into a band. The superoxides of K, Rb and Cs are really insulators (Kováčik et al., 2012, arXiv:1206.1423), and this crystal may well be one too."]}}